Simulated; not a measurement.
{"formula": "Cd2Cl3F", "space_group": "C2/m", "property": "effective masses", "method": {"name": "r²SCAN+rVV10 without spin–orbit coupling or phonons, as the bare bands' conductivity masses, averaged over each edge's carriers at 300 K", "program": "The DFT code and BoltzTraP2 26.3.1", "known_error": "We have no test on bands as narrow as its holes', whose masses depend strongly on the functional, and whose real carriers often hop as small polarons, while in our tests the electrons' masses of 12 semiconductors were 8% off HSE06's."}, "notes": ["The layers lie in the bc plane.", "A carrier's mass is the harmonic mean over directions.", "The distance to the next band is the least at one k-point, among the states within 0.1 eV of the edge.", "Coordinates of k are in the reciprocal axes of the conventional cell.", "The remaining notes are on the crystal's structure and ground state.", "The gap of a halide in r²SCAN+rVV10 is typically 25 to 35% too narrow, by our tests."], "caution": "Some of these results are doubtful; see the notes after them.", "values": {"electron_mass_mₑ": 0.44, "electron_masses_by_direction_mₑ": {"at 6° from c": 0.41, "along b": 0.42, "at 6° from the normal to the bc plane": 0.49}, "electron_mass_within_layers_mₑ": 0.42, "electron_density_of_states_mass_mₑ": 0.43, "effective_density_of_conduction_states_at_300_K_per_cm3": 7.1e+18, "conduction_bottom_at": "Γ", "distance_to_the_next_conduction_band_eV": 1.19, "hole_mass_mₑ": 3.5, "hole_masses_by_direction_mₑ": {"along b": 2.4, "at 11° from the normal to the bc plane": 3.1, "at 11° from c": 8.1}, "hole_mass_within_layers_mₑ": 3.6, "hole_density_of_states_mass_mₑ": 11, "effective_density_of_valence_states_at_300_K_per_cm3": 9.3e+20, "valence_top_at": "near k = (0.98, 0.18, −0.93)", "distance_to_the_next_valence_band_eV": 0.0}, "structure": {"cell": {"a": 16.012, "b": 3.751, "c": 12.647, "beta": 130.05}, "sites": [["Cd", "4i", 0.227, 0, 0.1068], ["Cd", "4i", 0.267, 0, 0.6415], ["Cl", "4i", 0.1074, 0, 0.1794], ["Cl", "4i", 0.3645, 0, 0.5331], ["Cl", "4i", 0.3775, 0, 0.0872], ["F", "4i", 0.2053, 0, 0.7584]], "relaxed_in": "r²SCAN+rVV10", "starting_structure": "a calculated one from the Alexandria database"}, "ground_state": {"method": "r²SCAN+rVV10", "program": "dft", "energy_above_hull_meV_per_atom": 47, "magnetic_order": "none"}, "notes_on_the_results": {"notes": ["HSE06 puts the valence top at Γ, so the holes' masses may differ from these."]}, "run_times": {"this_property": ["r²SCAN+rVV10 single point with band energies, 5 runs (12 atoms, 36 k-points): from 10 s (bands at 295 k-points) to 42 s (bands at 264 k-points) on 16 vCPUs (Intel Xeon), summing to 1.9 min.", "r²SCAN+rVV10 single point with band energies (12 atoms, 36 k-points, bands at 1 k-point): 18 s on 4 vCPUs (Intel Xeon).", "BoltzTraP2, band interpolation and Boltzmann transport (12 atoms, 8 bands, 587 irreducible k-points): 10 s on 4 vCPUs (AMD EPYC).", "Together these used 32 vCPU-minutes."]}}